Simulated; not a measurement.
{"formula": "SrMgUO5", "space_group": "C2/c", "property": "electric field gradients and quadrupole couplings", "method": {"name": "r²SCAN", "program": "dft", "known_error": "In our tests on 74 crystals, 83 quadrupole couplings of various elements lay typically 10% from the measured ones, and within 25% four times in five, though small ones can be far off."}, "notes": ["The gradients are for atoms at rest. Vzz is the tensor's principal value of largest size. A coupling is the size of eQVzz/h, for the isotope's tabulated quadrupole moment Q (Stone, IAEA, INDC(NDS)-0833, 2021). A site's number counts its element's sites in the structure's order. The gradients are calculated with harder PAW data than usual, which can change the gradients at elements other than U by about a tenth.", "Spin–orbit coupling is left out, which can move the gradients at and beside U. In our tests it moved some heavy elements' by next to nothing, and Bi's in Bi₂Se₃ by over half.", "The remaining notes are on the crystal's structure and ground state.", "Where empty 5f levels set the gap, that in r²SCAN can be far narrower than a hybrid functional's, and we haven't tested it against measurement.", "With spin–orbit coupling a gap in r²SCAN is usually too narrow, so it needn't be nearer the real one than the gap without."], "caution": "Some of these results are doubtful; see the notes after them.", "values": {"sites": {"Sr": {"Vzz_1e21_V_per_m2": 12.9, "asymmetry": 0.29, "isotope": "87Sr", "quadrupole_coupling_size_MHz": 95.2, "highest_NQR_line_MHz": 15.8}, "Mg": {"Vzz_1e21_V_per_m2": 1.2, "asymmetry": 0.29, "isotope": "25Mg", "quadrupole_coupling_size_MHz": 5.78, "highest_NQR_line_MHz": 1.71}, "U": {"Vzz_1e21_V_per_m2": -27.9, "asymmetry": 0.63, "Vzz_axis": "at 71° to its shortest bond (to O)"}, "O1": {"Vzz_1e21_V_per_m2": 2.26, "asymmetry": 0.91, "isotope": "17O", "quadrupole_coupling_size_MHz": 1.4, "highest_NQR_line_MHz": 0.376}, "O2": {"Vzz_1e21_V_per_m2": -1.52, "asymmetry": 0.29, "isotope": "17O", "quadrupole_coupling_size_MHz": 0.939, "highest_NQR_line_MHz": 0.277}, "O3": {"Vzz_1e21_V_per_m2": 1.36, "asymmetry": 0.19, "isotope": "17O", "quadrupole_coupling_size_MHz": 0.841, "highest_NQR_line_MHz": 0.251}}}, "structure": {"cell": {"a": 7.145, "b": 9.673, "c": 7.989, "beta": 115.26}, "sites": [["Sr", "4e", 0, 0.3306, 0.25], ["Mg", "4e", 0, 0.6873, 0.25], ["U", "4a", 0, 0, 0], ["O", "4e", 0, 0.0768, 0.25], ["O", "8f", 0.0989, 0.1984, 0.6019], ["O", "8f", 0.1985, 0.4492, 0.9097]], "relaxed_in": "r²SCAN", "starting_structure": "a calculated one from the Alexandria database"}, "ground_state": {"method": "r²SCAN", "program": "dft", "energy_above_hull_meV_per_atom": 79, "magnetic_order": "none"}, "notes_on_the_results": {"notes": ["Where the asymmetry is near 1, Vzz's sign and axis say little."]}, "run_times": {"this_property": ["r²SCAN single point with electric field gradients (16 atoms, 180 k-points, 800 eV cutoff): 46 s on 16 vCPUs (Intel Xeon)."]}}